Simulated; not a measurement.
{"formula": "Fe8Co", "space_group": "I4/mmm", "property": "optical response and colour of a metal", "method": {"name": "r²SCAN", "program": "dft", "known_error": "In our tests on 21 metals, its reflectance near 633 nm missed the measured one by 4 percentage points in the median, but by 19 to 28 in copper, TiN and AuAl₂, and in an earlier test by 38 in VN."}, "notes": ["The spectrum is that of independent particles, without local fields or spin–orbit coupling. The free electrons' damping isn't calculated, but taken as 0.1 eV. The transitions between bands are smeared by 0.1 eV, and their lifetimes, which would smooth peaks and dips, are left out.", "A reflectance is a flat surface's at normal incidence, and the colour is that of its mirror reflection in daylight. They and ε are means over polarisations. The film is free-standing and has that mean ε, and the sunlight is AM1.5G. The sphere is far smaller than the wavelength, and a value for a range is a mean over photon energy. The dip is the lowest clear local minimum from 390 to 750 nm, and its place is only rough.", "These are the figures of the magnetic order that is given, and can change much with that order. The plasma energy and colour can be far off if the moments are false.", "The lowest plasmon is taken as the first energy at which ε₁ rises through zero with an ε₂ under 2, or under 5 if that zero is sharp. The strongest peak of energy loss can lie far higher.", "The remaining notes are on the crystal's structure and ground state.", "r²SCAN puts the magnetic metals Cr, Fe and Co too low in energy beside many of their compounds, so one that has been made can seem unstable, most of all where that element is among its competing phases.", "r²SCAN can give a metal moments that are too large, or that the real one lacks, and can choose the wrong order."], "structure": {"cell": {"a": 8.588, "c": 2.843}, "sites": [["Fe", "8h", 0.3355, 0.3355, 0], ["Fe", "8i", 0.3344, 0, 0], ["Co", "2a", 0, 0, 0]], "relaxed_in": "r²SCAN", "starting_structure": "a calculated one from the Alexandria database"}, "values": {"unscreened_plasma_energy_of_free_electrons_eV": 6.19, "least_unscreened_plasma_energy_over_polarisations_eV": 6.06, "polarisation_of_plasmon_and_onset": "none, as they are those of the mean ε", "lowest_plasmon_eV": 7.02, "interband_onset_eV": null, "reflectance_percent": {"450 nm": 51, "550 nm": 53, "633 nm": 54, "650 nm": 54}, "permittivity_at_633_nm": {"ε1": -0.93, "ε2": 19}, "dip_in_reflectance": {"wavelength_nm": 400, "reflectance_percent": 47}, "interband_ε2": {"0.5 eV": 26, "0.75 eV": 17, "1 eV": 18, "1.25 eV": 19, "1.5 eV": 19, "2 eV": 19, "3 eV": 15, "5 eV": 5.8}, "plasmonic_quality_−ε1/ε2_at_633_nm": 0.05, "colour_CIELAB": {"L*": 78, "a*": 0, "b*": 2, "C*": 2}, "sunlight_absorbed_by_an_opaque_piece_percent": 39, "daylight_through_a_10_nm_film_percent": 24, "width_of_hyperbolic_range_eV": 0.0, "absorption_of_a_small_sphere_in_water_um2_per_um3": {"400 to 700 nm": 15, "700 to 1350 nm": 6.3}, "mean_interband_ε2_from_800_to_2500_nm": 19}, "ground_state": {"method": "r²SCAN", "program": "dft", "energy_above_hull_meV_per_atom": 2, "magnetic_order": "ferromagnetic"}, "notes_on_the_results": {"notes": ["The free electrons' plasma energy is 6.19 eV (6.1 across c and 6.4 along c). The mean ε₁ first rises through zero at 2.89 eV, but with an ε₂ of 15 that is too damped to count as a plasmon. The lowest zero that is sharp, or has little loss, is the plasmon at 7.02 eV. By axis, the lowest plasmons are: 7.01 eV (a zero at 2.39 eV is too damped) across c and 7.03 eV (a zero at 2.99 eV is too damped) along c.", "Up to 8 eV, the mean ε₂ of the transitions between bands has local peaks of 19 at 3.6 eV and 6.0 at 7.6 eV. It is already over 1 at 0.3 eV, the lowest energy that is looked at, so no onset is given. A clear window, in which it stays under 1 just above the plasmon, is looked for only where the plasmon lies under 5 eV.", "The absorption of a small sphere of it in water has no strong, clear peak between 0.5 and 5 eV, but rises to 83 μm² per μm³ by 5 eV. The sphere's plasmon needs ε₁ near −3.5 and a small ε₂.", "From 2.81 eV to 2.98 eV, ε₁ is negative for one polarisation and positive for another, and that is the widest of several such stretches. But to count as hyperbolic it has to be larger in size than ε₂ in both, and no such range is 0.05 eV wide. Within that stretch it comes nearest at 2.93 eV, where ε is 0.53 + 15i across c and −0.52 + 14i along c."]}, "run_times": {"this_property": ["r²SCAN single point with independent-particle optics (9 atoms, 768 k-points, 80 empty bands, spin-polarised): 96 min on 4 vCPUs (AMD EPYC)."]}}